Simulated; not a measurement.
{"property": "formation energy and charge levels of a defect in a 2D semiconductor or insulator", "host": "monolayer h-BN (honeycomb)", "formula": "BN", "defect": "Au on a site of N", "symbol": "Au_N", "series": ["Atoms on a site of N, in monolayer h-BN, with what is put in changing", "Monolayers with Au on the site of an anion, with the host changing"], "method": "Plane-wave PAW DFT in our DFT code, on a free-standing monolayer that repeats only in its plane, with no symmetry and no vibrations. r²SCAN+rVV10 made 70 rough relaxations in a cell of 50 sites at one k-point, from different sites, remade bonds, random moves and net spins, and from the lowest neutral shapes among 120 relaxations in the learned potential PET-MAD and in another. r²SCAN+rVV10 relaxed the lowest few at each charge in the main cell of 162 sites at Γ, and HSE06, which has no dispersion here, relaxed the lowest few of those, and each charge's shape at the next. r²SCAN+rVV10 also tried HSE06's lowest. rev-vdW-DF2 relaxed only r²SCAN+rVV10's lowest, or failing that HSE06's. Each of these three functionals has its own lattice, which is held. Forces were brought under 0.025 eV/Å. The charges from −2 to +2 were tried. The screened hybrid is a single point on HSE06's structure. It is r²SCAN with a share of exact exchange that follows the sheet's calculated screening, from 18% at short range to 100% at long range. Spin–orbit coupling is only in the values that name it, which are single points with any moment along the normal. Each listed charge's lowest state in the main cell was tested by our DFT code's search for lower electronic states. A charged cell is corrected to a lone defect by our own form of the dielectric-slab correction (after Komsa and others, Phys. Rev. X 4, 031044), with r²SCAN+rVV10's static polarisabilities and the far atoms' potentials.", "lab_check_and_known_error": "This kind missed its lab check for levels, sites and ionisation energies, and passed it for the type of doping. The levels were measured by tunnelling in Mo and W dichalcogenides on substrates, while these sheets are free, and are themselves uncertain by 0.1 to 0.35 eV. With spin–orbit shifts added, HSE06's one-electron levels missed 21 measured depths by 0.30 eV on average (14% of the gap, against a mark of 10%), mostly by being shallower, and ordered 87% of clearly different pairs rightly. Its charge transition levels missed 12 by 0.29 eV (15%), the screened hybrid's by 0.27 (14%), and both ordered only 55% rightly. HSE06 had the measured type of doping in 24 of 26 cases, and the site, shape or spin in 10 of 14, some of them measured on thicker crystals, and two hosts' ionisation energies missed by 3% on average. Before doubtful measurements were set aside those were 25 of 29, 10 of 15 and, for three hosts, 6%. No formation energy was checked against a measurement. In r²SCAN+rVV10, and mostly in Mo and W dichalcogenides, a cell about twice as large moved formation energies and levels by 0.02 eV on average (under 1% of the mean energy or gap), though a shallow carrier's can move by 0.2. In that functional VASP repeated 49 formation energies to 0.02 eV on average (0.7% of their mean size), and 99 levels to under 0.01 eV (0.3% of the gap). In 59 cases from across this kind, a search with three times the starts found an HSE06 state that was over 0.1 eV lower (4% of a typical gap) at 10 of 195 charges, by up to 0.85 eV, though at none in a Mo or W dichalcogenide.", "definitions": "A defect counts as named while its guests stay near their sites and no other atom leaves its own by most of a bond. Other defects of the same atoms, such as swaps, weren't searched in full. Charge transition levels are thermodynamic, between the lowest shapes and spins found at each charge, and include the weakly screened energy of charging a sheet in vacuum. Of the band gaps, only the screened hybrid's and G₀W₀'s have that energy too, so a level just beyond another method's edge (a negative depth) can be inside a free sheet's gap. The screened hybrid's depths can be a few tenths of an eV too large, as its gap is mostly wider than G₀W₀'s and lacks spin–orbit coupling. A substrate or a dielectric would narrow the gap, and make donors and acceptors shallower. A carrier spreads over the cell if its mean weight on the outer half of the atoms is over 60% of that on all. A charge that is only such a carrier isn't counted, and a method that doesn't hold a charge has no value for its levels. A defect that is positive at mid-gap acts as a donor, and one that is negative as an acceptor, while a neutral one may still be a deep trap. There two charges are given where a level lies within 0.1 eV, and a neutral defect's spread carrier counts as given up. The screening length is 2π times the in-plane polarisability. One-electron levels are Kohn–Sham eigenvalues above that method's valence band, aligned by the far atoms with no charge correction. They're among the ten bands on either side of the last filled one, less those that spread over the cell. Without spin or spin–orbit coupling each holds two electrons. HSE06's solid reservoirs have r²SCAN+rVV10's cells, which are scaled to its own minimum unless they hold layers, chains or molecules. In a limit that is rich in one of the host's elements, the monolayer sets the other's, and no further compound is considered. A method in which the monolayer is unstable against its elements has no such limits. Heights count from the bent sheet, and nearest atoms are in Å from the defect's middle, with z along the normal. Moments are Hirshfeld's. A small v is a vacancy.", "notes": ["The bottom of this sheet's conduction band is a weakly bound state near the vacuum level, so depths from it are less sure.", "Au_N(+2) bends or strains the whole cell, so its energy depends on the cell's size.", "At the charge -2, HSE06 didn't hold a further electron at the defect."], "host_values": {"lattice_constants_Å": {"HSE06": [2.495], "r²SCAN+rVV10": [2.499], "rev-vdW-DF2": [2.509]}, "bonds_in_HSE06_Å": {"B–N": [1.44]}, "band_gap_eV": {"HSE06": 5.67, "screened hybrid": 7.72, "r²SCAN+rVV10": 5.21, "rev-vdW-DF2": 4.36, "r²SCAN+rVV10 with spin–orbit coupling": 5.21, "G₀W₀ from r²SCAN, on HSE06's structure": 7.34}, "valence_band_from_the_vacuum_eV": {"HSE06": -6.57, "screened hybrid": -7.85, "r²SCAN+rVV10": -6.04, "rev-vdW-DF2": -5.97, "r²SCAN+rVV10 with spin–orbit coupling": -6.04}, "static_screening_length_in_r²SCAN+rVV10_Å": 8.6, "formation_energy_eV_per_formula_unit": {"HSE06": -2.67, "r²SCAN+rVV10": -2.69, "rev-vdW-DF2": -2.55}}, "formation_energy_when_neutral_eV": {"from fcc Au and N₂ gas": {"HSE06": 7.92, "r²SCAN+rVV10": 8.14, "rev-vdW-DF2": 7.54}, "on the two limits": "They are lower bounds, since a guest's own compounds with the host's elements may form first, which can raise them by several eV.", "B-rich, with Au from fcc Au": {"HSE06": 5.25, "r²SCAN+rVV10": 5.46, "rev-vdW-DF2": 4.99}, "N-rich, with Au from fcc Au": {"HSE06": 7.92, "r²SCAN+rVV10": 8.14, "rev-vdW-DF2": 7.54}}, "charge_with_the_Fermi_level_at_mid_gap": {"HSE06": "0", "screened hybrid": "0", "r²SCAN+rVV10": "0", "rev-vdW-DF2": "0"}, "charges_stable_within_the_gap": {"HSE06": [1, 0, -1], "screened hybrid": [2, 1, 0, -1]}, "charge_transition_levels": [{"transition": "(+2/+1)", "from_the_vacuum_eV": {"HSE06": -7.44, "screened hybrid": -7.6, "r²SCAN+rVV10": -7.43, "rev-vdW-DF2": -7.46, "r²SCAN+rVV10 with spin–orbit coupling": -7.51}, "above_the_valence_band_eV": {"HSE06": -0.87, "screened hybrid": 0.24, "r²SCAN+rVV10": -1.39, "rev-vdW-DF2": -1.49, "r²SCAN+rVV10 with spin–orbit coupling": -1.47}, "below_the_conduction_band_eV": {"HSE06": 6.54, "screened hybrid": 7.48, "r²SCAN+rVV10": 6.6, "rev-vdW-DF2": 5.85, "r²SCAN+rVV10 with spin–orbit coupling": 6.67}}, {"transition": "(+1/0)", "from_the_vacuum_eV": {"HSE06": -5.11, "screened hybrid": -4.99, "r²SCAN+rVV10": -4.93, "rev-vdW-DF2": -5.28, "r²SCAN+rVV10 with spin–orbit coupling": -4.84}, "above_the_valence_band_eV": {"HSE06": 1.46, "screened hybrid": 2.85, "r²SCAN+rVV10": 1.12, "rev-vdW-DF2": 0.69, "r²SCAN+rVV10 with spin–orbit coupling": 1.2}, "below_the_conduction_band_eV": {"HSE06": 4.21, "screened hybrid": 4.87, "r²SCAN+rVV10": 4.09, "rev-vdW-DF2": 3.67, "r²SCAN+rVV10 with spin–orbit coupling": 4.0}}, {"transition": "(0/-1)", "caution": "Some of these results are doubtful; see the notes after them.", "from_the_vacuum_eV": {"HSE06": -1.36, "screened hybrid": -1.42, "r²SCAN+rVV10": -1.44, "rev-vdW-DF2": -1.65, "r²SCAN+rVV10 with spin–orbit coupling": -1.5}, "above_the_valence_band_eV": {"HSE06": 5.21, "screened hybrid": 6.42, "r²SCAN+rVV10": 4.6, "rev-vdW-DF2": 4.32, "r²SCAN+rVV10 with spin–orbit coupling": 4.54}, "below_the_conduction_band_eV": {"HSE06": 0.46, "screened hybrid": 1.3, "r²SCAN+rVV10": 0.6, "rev-vdW-DF2": 0.04, "r²SCAN+rVV10 with spin–orbit coupling": 0.66}, "notes_on_the_results": {"caution": ["In rev-vdW-DF2 electrons reach far into the cell's vacuum, so that state may not be bound."]}}], "agreement_of_the_methods": "HSE06, r²SCAN+rVV10 and rev-vdW-DF2 agree on the sign of the formation energy from the elements, and span 0.60 eV, or 7% of the largest. HSE06, screened hybrid, r²SCAN+rVV10 and rev-vdW-DF2 agree on its charge at mid-gap. From the vacuum, the 4 functionals' (+2/+1) levels span 0.17 eV, or 3% of HSE06's gap. From the vacuum, the 4 functionals' (+1/0) levels span 0.35 eV, or 6% of HSE06's gap. From the vacuum, the 4 functionals' (0/-1) levels span 0.29 eV, or 5% of HSE06's gap.", "states": [{"charge": 2, "method": "HSE06", "net_spin_μB": 0, "structure": "One Au lies 1.48 Å along the normal from a site of N, with 3 B at 2.15 Å. The sheet bends by 0.7 Å across the cell.", "Bader_charges_e": ["Au -0.31"], "one_electron_levels_in_the_gap_eV": {"HSE06": ["1.39: empty, 53% on Au, 34% on B, 12% on N", "2.27 (×2): empty, 45% on B, 36% on Au, 19% on N", "3.86: empty, 64% on B, 19% on N, 18% on Au", "4.78 (×2): empty, 75% on B, 23% on N", "5.34 (×3): empty, 66% on B, 31% on N", "5.46: empty, 75% on B, 25% on N"], "r²SCAN+rVV10 with spin–orbit coupling": ["0.53 (×2): empty", "1.44 (×2): empty", "1.81 (×2): empty", "3.24 (×2): empty", "4.04 (×4): empty", "4.60 (×4): empty", "4.71 (×2): empty", "4.80 (×2): empty"]}, "charge_correction_eV": 3.68, "nearest_atoms": ["Au 0.00 0.00 2.12", "B -1.47 0.85 0.80", "B 1.47 0.85 0.80", "B 0.00 -1.70 0.80", "N -1.26 2.20 0.58", "N 2.53 -0.01 0.59", "N 1.26 2.20 0.58", "N 1.27 -2.19 0.59", "N -2.53 -0.01 0.59", "N -1.27 -2.19 0.59", "B 0.00 2.93 0.52", "B 2.54 -1.47 0.52", "B -2.54 -1.47 0.52"]}, {"charge": 1, "method": "HSE06", "net_spin_μB": 1, "structure": "One Au lies 1.61 Å along the normal from a site of N, with 3 B at 2.15 Å. The sheet bends by 0.5 Å across the cell.", "largest_moments_μB": ["Au 0.58", "B 0.09", "B 0.08", "B 0.08"], "Bader_charges_e": ["Au -0.61"], "one_electron_levels_in_the_gap_eV": {"HSE06": ["1.06: up, filled, 53% on Au, 33% on B, 14% on N", "3.52 (×2): up, empty, 44% on B, 39% on Au, 17% on N", "4.26: up, empty, 59% on B, 26% on Au, 16% on N", "5.44 (×2): up, empty, 77% on B, 21% on N", "2.68: down, empty, 45% on Au, 42% on B, 13% on N", "3.83 (×2): down, empty, 44% on B, 38% on Au, 17% on N", "4.73: down, empty, 54% on B, 29% on Au, 17% on N"], "r²SCAN+rVV10 with spin–orbit coupling": ["0.67: filled", "1.91: empty", "2.56: empty", "2.78: empty", "2.96: empty", "3.31: empty", "3.66: empty", "4.09: empty", "4.68 (×2): empty", "4.93 (×2): empty", "5.06 (×2): empty", "5.12 (×2): empty", "5.16 (×3): empty"]}, "charge_correction_eV": 0.89, "nearest_atoms": ["Au 0.00 0.00 2.04", "B 0.00 -1.56 0.56", "B -1.35 0.78 0.56", "B 1.35 0.78 0.56", "N -1.25 2.17 0.37", "N 1.26 -2.16 0.37", "N -1.26 -2.16 0.37", "N 2.50 0.00 0.37", "N 1.25 2.17 0.37", "N -2.50 0.00 0.37", "B 2.52 -1.45 0.32", "B 0.00 2.90 0.33", "B -2.52 -1.45 0.32"]}, {"charge": 0, "method": "HSE06", "net_spin_μB": 0, "structure": "One Au lies 2.08 Å along the normal and 0.14 Å sideways from a site of N, with 1 B at 2.06 Å. From it, that site's other neighbours are 2 B at 2.64 Å. Around a taken site of N, B–B has closed from 2.50 to 2.10 Å. The sheet bends by 0.5 Å across the cell.", "Bader_charges_e": ["Au -0.47"], "one_electron_levels_in_the_gap_eV": {"HSE06": ["1.17: filled, 44% on Au, 38% on B, 18% on N", "4.54: empty, 53% on Au, 37% on B, 10% on N", "4.99: empty, 50% on B, 31% on Au, 19% on N"], "r²SCAN+rVV10 with spin–orbit coupling": ["1.12 (×2): filled", "3.69 (×2): empty", "4.25 (×2): empty", "5.07 (×2): empty"]}, "nearest_atoms": ["Au 0.06 0.04 2.29", "B -0.18 -1.31 0.03", "B -1.22 0.50 0.03", "B 1.31 0.76 0.83", "N -1.23 2.00 0.02", "N 1.12 -2.06 0.02", "N -2.55 -0.07 0.02", "N -1.34 -2.17 0.02", "N 1.21 2.13 0.45", "N 2.45 -0.02 0.45", "B -0.03 2.80 0.18", "B 2.41 -1.43 0.19", "B -2.60 -1.50 0.01"], "next_states_found": [{"higher_by_eV": {"HSE06": 0.09}, "net_spin_μB": 0, "structure": "One Au lies 1.88 Å along the normal from a site of N, with 3 B at 2.25 (×2) and 2.27 Å. The sheet bends by 0.2 Å across the cell."}]}, {"charge": -1, "method": "HSE06", "net_spin_μB": 1, "structure": "One Au lies 2.19 Å along the normal and 0.13 Å sideways from a site of N, with 1 B at 2.07 Å. From it, that site's other neighbours are 2 B at 2.73 Å. Around a taken site of N, B–B has closed from 2.50 to 1.95 Å. The sheet bends by 0.5 Å across the cell.", "largest_moments_μB": ["Au 0.52", "B 0.12", "B 0.11", "B 0.06"], "Bader_charges_e": ["Au -0.70"], "one_electron_levels_in_the_gap_eV": {"HSE06": ["0.01: up, filled, 56% on N, 31% on Au, 13% on B", "0.15: up, filled, 51% on N, 38% on Au, 10% on B", "0.18: up, filled, 61% on Au, 20% on B, 19% on N", "0.41: up, filled, 85% on N, 14% on B", "1.84: up, filled, 51% on Au, 32% on B, 17% on N", "4.52: up, filled, 48% on Au, 41% on B, 11% on N", "0.03: down, filled, 60% on N, 27% on Au, 13% on B", "0.17: down, filled, 51% on N, 39% on Au, 10% on B", "0.31: down, filled, 67% on Au, 21% on B, 13% on N", "0.41: down, filled, 85% on N, 14% on B", "2.12: down, filled, 47% on Au, 37% on B, 16% on N", "5.66: down, empty, 50% on B, 32% on Au, 19% on N"], "r²SCAN+rVV10 with spin–orbit coupling": ["0.15 (×2): filled", "0.40 (×2): filled", "0.50 (×2): filled", "0.67 (×2): filled", "1.75: filled", "2.02: filled", "4.05: filled", "4.87: empty", "5.18: empty"]}, "charge_correction_eV": 1.03, "nearest_atoms": ["Au 0.05 0.03 2.38", "B -0.19 -1.23 -0.03", "B -1.16 0.46 -0.03", "B 1.24 0.72 0.82", "N -1.21 1.99 -0.07", "N 1.12 -2.04 -0.07", "N -1.33 -2.16 0.12", "N -2.53 -0.07 0.12", "N 2.44 -0.01 0.43", "N 1.21 2.12 0.43", "B 2.40 -1.42 0.13", "B -0.03 2.78 0.13", "B -2.59 -1.49 0.17"]}], "run_times": ["r²SCAN+rVV10 single point in our DFT code (50 atoms): 9 s on 4 vCPUs (AMD EPYC).", "r²SCAN+rVV10 rough relaxations of the search, up to eight in turn, in our DFT code, 17 runs (50 atoms): 33 to 1,833 s each on 4 vCPUs (AMD EPYC, Intel Xeon).", "relaxations with a learned potential, and not DFT (50 atoms): 3 s on one shared H100.", "relaxations with the learned potential PET-MAD, and not DFT (50 atoms): 107 s on 16 vCPUs (AMD EPYC).", "r²SCAN+rVV10 single point in our DFT code, 6 runs (162 atoms): 28 to 107 s each on 16 vCPUs (AMD EPYC).", "r²SCAN+rVV10 relaxation in our DFT code, 9 runs (162 atoms): 85 to 508 s each on 16 vCPUs (AMD EPYC).", "HSE06 single point in our DFT code (162 atoms): 16 s on one H200.", "HSE06 relaxation in our DFT code, 14 runs (162 atoms): 13 to 43 s each on one H200.", "HSE06 search for a lower electronic state in our DFT code, 5 runs (162 atoms): 38 to 160 s each on one H200.", "r²SCAN+rVV10 search for a lower electronic state in our DFT code, 5 runs (162 atoms): 176 to 273 s each on 16 vCPUs (AMD EPYC).", "screened hybrid single point in our DFT code (162 atoms): 33 s on one H200.", "screened hybrid single point with a search for a lower electronic state in our DFT code, 4 runs (162 atoms): 45 to 101 s each on one H200.", "rev-vdW-DF2 single point in our DFT code (162 atoms): 27 s on 16 vCPUs (AMD EPYC).", "rev-vdW-DF2 relaxation with a search for a lower electronic state in our DFT code, 4 runs (162 atoms): 107 to 324 s each on 16 vCPUs (AMD EPYC).", "r²SCAN+rVV10 spin–orbit single point in our DFT code (162 atoms): 14 s on one H200.", "r²SCAN+rVV10 spin–orbit single point with a search for a lower electronic state in our DFT code, 4 runs (162 atoms): 17 to 27 s each on one H200.", "HSE06 search for a lower electronic state in our DFT code (162 atoms): 1,981 s on 16 vCPUs (AMD EPYC 9755)."]}